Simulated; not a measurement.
{"formula": "Cs2CeCo2O6", "space_group": "R-3m", "property": "band gap", "method": {"name": "HSE06, without phonons or spin–orbit coupling", "program": "dft", "known_error": "In our tests on 44 magnetic insulators of 3d metals, HSE06 missed the measured gap, mostly an edge of absorption, by 0.7 eV on average, and was usually too wide."}, "notes": ["Whether the gap is direct is judged in the zone of the magnetic cell, which is twice as large as the crystal's primitive cell and folds its bands.", "Excitations within a partly filled d shell can absorb light far below this gap.", "The remaining notes are on the crystal's structure and ground state.", "r²SCAN+U can choose the wrong magnetic order, or give one to a crystal that really has none."], "structure": {"cell": {"a": 6.178, "c": 19.101}, "sites": [["Cs", "6c", 0, 0, 0.2118], ["Ce", "3a", 0, 0, 0], ["Co", "6c", 0, 0, 0.4049], ["O", "18h", 0.1649, 0.8351, 0.5956]], "relaxed_in": "r²SCAN+U (U = 1 eV on Ce and 2.3 eV on Co)", "starting_structure": "a calculated one from the Alexandria database"}, "values": {"band_gap_eV": 3.31, "gap_type": "indirect, but nearly direct", "least_direct_gap_eV": 3.33, "sizes_of_the_largest_moments_within_atomic_spheres_μB": {"Co": 2.78, "O": 0.26}}, "ground_state": {"method": "r²SCAN+U", "program": "dft", "energy_above_hull_meV_per_atom": 94, "band_gap_eV": 2.03, "magnetic_order": "antiferromagnetic"}, "run_times": {"this_property": ["HSE06 single point with band energies (22 atoms, 24 k-points, bands at 5 k-points, spin-polarised): 7.4 min on 16 vCPUs (AMD EPYC)."]}}